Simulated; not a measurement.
{"formula": "CuCdPtO4", "space_group": "Imma", "property": "band gap", "method": {"name": "HSE06, without phonons or spin–orbit coupling, but for the values that name the coupling", "program": "dft", "known_error": "In our tests on nine magnetic oxides of copper, HSE06's gap was always wider than the measured one, by 1.4 eV on average."}, "notes": ["Whether the gap is direct is judged in the zone of the magnetic cell, which is twice as large as the crystal's primitive cell and folds its bands.", "Excitations within a partly filled d shell can absorb light far below this gap.", "That is with the moments along c, and is only an estimate, since a magnet's band edges may be other states in the two methods.", "The remaining notes are on the crystal's structure and ground state.", "r²SCAN binds monovalent Cu in oxides too weakly against divalent Cu and the metal, by about 0.1 eV for each Cu atom in our test against measurement. So it makes Cu₂O unstable against CuO and Cu, though the real one is stable.", "r²SCAN can choose the wrong magnetic order, or give one to a crystal that really has none."], "values": {"band_gap_eV": 2.78, "gap_type": "indirect", "least_direct_gap_eV": 2.85, "band_gap_with_spin_orbit_eV": 2.76, "sizes_of_the_largest_moments_within_atomic_spheres_μB": {"Cu": 0.74, "O": 0.12}}, "structure": {"cell": {"a": 5.793, "b": 6.224, "c": 9.523}, "sites": [["Cu", "4c", 0.25, 0.25, 0.25], ["Cd", "4e", 0, 0.25, 0.6627], ["Pt", "4a", 0, 0, 0], ["O", "8h", 0, 0.0418, 0.2106], ["O", "8i", 0.2224, 0.25, 0.9918]], "relaxed_in": "r²SCAN", "starting_structure": "a calculated one from the Alexandria database"}, "ground_state": {"method": "r²SCAN", "program": "dft", "energy_above_hull_meV_per_atom": 22, "band_gap_eV": 1.21, "band_gap_with_spin_orbit_eV": 1.19, "magnetic_order": "antiferromagnetic"}, "notes_on_the_results": {"notes": ["The gap with spin–orbit coupling is HSE06's, less the 0.02 eV that the coupling takes from the gap in r²SCAN on this structure."]}, "run_times": {"this_property": ["HSE06 single point with band energies (28 atoms, 30 k-points, bands at 7 k-points, spin-polarised): 2.0 min on 16 vCPUs (AMD EPYC)."]}}